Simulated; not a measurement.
{"formula": "Ba(ClO4)2·3H2O", "space_group": "P6_3/m", "property": "surface energy and band edges", "of": {"face": "(1 1 -2 2)", "termination": "O, with half a plane of H at 0.09 Å and 2 O at 0.33 Å beneath it as cut"}, "method": {"name": "r²SCAN on a slab, with HSE06 for the band edges that are marked so", "program": "dft", "known_error": "In our tests on ten faces, ionisation energies were on average 0.4 eV off in HSE06 and 0.8 in r²SCAN, and up to 1.1 and 1.7 too low (MgO), and seven faces' affinities 0.3 and 0.4 eV off on average, and up to 0.9 and 1.2; the surface energy is untested."}, "notes": ["The band edges are the crystal's own, and leave out the face's states in the gap.", "The cut isn't flat, but goes round some atoms.", "The cut breaks 9.2 Ba–O (2.91 to 3.01 Å) bonds per nm², besides 7.9 H···O (2.12 to 2.21 Å) hydrogen bonds, for the two new faces together.", "The slab is bare and stoichiometric. A learned potential (PET-OMat) chose its cut and starting positions, from which r²SCAN relaxed it, with its middle held. A reconstruction may have been missed.", "The remaining notes are on the crystal's structure and ground state.", "The gap in r²SCAN is typically 20 to 30% too narrow, by our tests."], "caution": "Some of these results are doubtful; see the notes after them.", "values": {"surface_energy_J_per_m2": 0.18, "ionisation_energy_eV": 8.17, "electron_affinity_eV": 1.74, "ionisation_energy_hse06_eV": 9.08, "electron_affinity_hse06_eV": 1.37, "gap_at_face_eV": 6.09, "filled_surface_states_above_valence_top_eV": 0.34, "tensile_surface_stress_averaged_over_directions_N_per_m": 0.3, "outer_atoms_move_out_from_slab_middle_A": {"O": 0.15}}, "structure": {"cell": {"a": 7.257, "c": 9.651}, "sites": [["Ba", "2b", 0, 0, 0], ["H", "6h", 0.0427, 0.3108, 0.25], ["H", "6h", 0.3991, 0.2004, 0.25], ["Cl", "4f", "1/3", "2/3", 0.0329], ["O", "4f", "1/3", "2/3", 0.6167], ["O", "6h", 0.2541, 0.0831, 0.25], ["O", "12i", 0.1762, 0.718, 0.0833]], "relaxed_in": "r²SCAN", "starting_structure": "a measured one from the Crystallography Open Database", "slab": {"atoms": 240, "thickness_A": 17.4, "surface_cell": {"a": 12.07, "b": 12.57, "gamma": 90.0}}}, "ground_state": {"method": "r²SCAN", "program": "dft", "energy_above_hull_meV_per_atom": 47, "magnetic_order": "none"}, "notes_on_the_results": {"notes": ["Relaxing moves H atoms by up to 2.0 Å, so the values are of a face that has rearranged, and may no longer end as it was cut.", "The gap is wider than any in our tests, so the band edges may be off by more than in those."]}, "run_times": {"this_property": ["The learned potential PET-OMat, first guess at the structure, which DFT may not use (40 atoms): 12 s on 4 vCPUs (Intel Xeon).", "The learned potential PET-OMat, screening and relaxations of candidate slabs, 4 runs: from 2.5 min (at most 128 atoms, 1 face) to 19 min (at most 200 atoms, 7 faces) on 16 vCPUs (Intel Xeon), summing to 38 min.", "r²SCAN relaxation in a fixed cell, 6 runs (cell with vacuum): from 38 s (80 atoms, 9 k-points, 11 steps) to 4.3 min (120 atoms, 6 k-points, 20 steps) on 16 vCPUs, summing to 16 min.", "r²SCAN single point, 9 runs (cell with vacuum): from 14 s (80 atoms, 9 k-points) to 76 s (200 atoms, 6 k-points) on 16 vCPUs (AMD EPYC), summing to 5.2 min.", "r²SCAN single point, 4 runs: from 10 s (40 atoms, 3×3×3 k-mesh) to 26 s (80 atoms, 4 k-points, cell with vacuum) on 4 vCPUs (AMD EPYC), summing to 83 s.", "r²SCAN single point with band energies, 3 runs (cell with vacuum): from 60 s (120 atoms, 9 k-points, bands at 8 k-points) to 4.4 min (240 atoms, 4 k-points, bands at 14 k-points) on 16 vCPUs (AMD EPYC), summing to 9.6 min.", "r²SCAN single point with band energies, 2 runs (40 atoms, bands at 1 k-point): 7 s (18 k-points) and 11 s (3×3×3 k-mesh) on 4 vCPUs (AMD EPYC).", "HSE06 single point with band energies (40 atoms, 18 k-points, bands at 1 k-point): 19 s on 16 vCPUs (AMD EPYC).", "HSE06 single point, 3 runs (cell with vacuum): from 33 s (80 atoms, 4 k-points) to 2.1 min (160 atoms, 1 k-point) on 16 vCPUs, summing to 4.0 min.", "Together these used 20 vCPU-hours.", "These runs were for 3 cuts of its faces together."]}}